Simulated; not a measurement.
{"formula": "NiCo3Cr8S16", "space_group": "R3m", "property": "orbital make-up of the electronic states", "method": {"name": "r²SCAN, with Löwdin's projections of the states", "program": "our DFT code", "known_error": "In our tests on 61 crystals, our DFT code and VASP agreed within 0.05 eV on a centre and 1 point on a share nine times in ten, but another choice of orbitals often changes a share by 10 to 60% of itself, and typically moves a centre by 0.1 eV, or by 0.3 for an early metal's d and 0.7 for a metal's p."}, "notes": ["Our DFT code projects the states on free atoms' orbitals, made orthogonal by Löwdin's method, and our own script averages over energy, so counts and shares are approximate.", "A shell's centre is the mean energy of the middle 80% of its filled states, over all its element's atoms, and its marks are the means around their 10% and 90% points. Its count includes its share of the bonds, so a formally empty shell has one too.", "Energies are from the valence-band top, and states are counted down to −12 eV, or −17 for Cr 3d and S 3p. A shell may have gaps between its marks, so its centre is a mean and needn't be a level. Weight in a distant band can pull a mark far out, and the centre too.", "The shares of the highest filled and the lowest empty state are means over any states that are degenerate with them. Those within 0.3 eV can differ, since a flatter band nearby can outweigh that state.", "The rest of the states lies in shells that aren't named, such as most elements' outer s, or in no orbital, as between the atoms. Most metals' empty p shells aren't projected on, so their neighbours' counts and shares take in part of that weight.", "The remaining notes are on the crystal's structure and ground state.", "r²SCAN's large moments can open a gap in a chalcogenide or pnictide of Fe, Co or Ni that is really a metal, as FeSe is, though a real gap may also be over twice as wide.", "r²SCAN can choose the wrong magnetic order, or give one to a crystal that really has none."], "caution": "The crystal's structure or ground state is in some doubt; see the notes after the results.", "structure": {"cell": {"a": 6.99, "c": 34.375}, "sites": [["Ni", "3a", 0, 0, -0.001], ["Co", "3a", 0, 0, 0.1249], ["Co", "3a", 0, 0, 0.5], ["Co", "3a", 0, 0, 0.6249], ["Cr", "3a", 0, 0, 0.3139], ["Cr", "3a", 0, 0, 0.8124], ["Cr", "9b", 0.1657, 0.8343, 0.3959], ["Cr", "9b", 0.1671, 0.8329, 0.8957], ["S", "3a", 0, 0, 0.1911], ["S", "3a", 0, 0, 0.4337], ["S", "3a", 0, 0, 0.6913], ["S", "3a", 0, 0, 0.9328], ["S", "9b", 0.1551, 0.8449, 0.2699], ["S", "9b", 0.1556, 0.8444, 0.7695], ["S", "9b", 0.1738, 0.8262, 0.0231], ["S", "9b", 0.1771, 0.8229, 0.5221]], "relaxed_in": "r²SCAN", "starting_structure": "a calculated one from the Alexandria database"}, "values": {"filled_shells": {"Ni 3d": {"electrons_per_atom": 8.4, "centre_eV": -2.76, "lower_mark_eV": -4.7, "upper_mark_eV": -1.0}, "Co 3d": {"electrons_per_atom": 7.4, "centre_eV": -2.52, "lower_mark_eV": -4.7, "upper_mark_eV": -0.7}, "Cr 3d": {"electrons_per_atom": 4.7, "centre_eV": -2.23, "lower_mark_eV": -5.6, "upper_mark_eV": -0.8}, "S 3p": {"electrons_per_atom": 4.7, "centre_eV": -3.29, "lower_mark_eV": -5.3, "upper_mark_eV": -1.1}}, "shares_within_0.3_eV_of_the_valence_band_top_percent": {"S 3p": 51, "Co 3d": 23, "Cr 3d": 17, "Ni 3d": 5, "the rest": 3}, "shares_within_0.3_eV_of_the_conduction_band_bottom_percent": {"Ni 3d": 56, "S 3p": 17, "Cr 3d": 13, "Co 3d": 6, "the rest": 8}, "shares_of_the_highest_filled_state_percent": {"S 3p": 73, "Co 3d": 17, "Cr 3d": 6, "Ni 3d": 2, "the rest": 2}, "shares_of_the_lowest_empty_state_percent": {"Ni 3d": 63, "S 3p": 14, "Cr 3d": 13, "Co 3d": 2, "the rest": 7}}, "ground_state": {"method": "r²SCAN", "program": "our DFT code", "energy_above_hull_meV_per_atom": 5, "magnetic_order": "antiferromagnetic", "kind_of_order_is_decided_in_this_method": false}, "notes_on_the_results": {"notes": ["The remaining notes are on the crystal's structure and ground state.", "The magnetic order is undecided, since the lowest states are too close to rank with confidence."]}, "run_times": {"this_property": ["Our DFT code, r²SCAN single point with density of states (56 atoms, 5×5×5 k-mesh, 9×9×9 k-mesh for the density of states, spin-polarised): 16 min on 16 vCPUs (AMD EPYC)."]}}